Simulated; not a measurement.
{"formula": "Cs6PbSe4", "space_group": "P6_3mc", "property": "relaxed structure and formation energy", "method": {"name": "r²SCAN+rVV10", "program": "our DFT code"}, "notes": ["A learned potential took the relaxation's first steps, and DFT finished it. No distortion of lower symmetry was looked for, except any that an order of spins or orbitals brings, so the crystal may be unstable against one.", "The values with spin–orbit coupling rest on a further run, with no atom moved. All the others leave it out. In our tests on six compounds, our DFT code and VASP differed by 0.01 eV per atom on average in the coupling's effect on the formation energy.", "The hull is built from a list of measured and predicted phases of these elements, in the same method. Most of those were relaxed by a learned potential and then loosely by DFT, which in a few left the potential's cell as it was.", "Without spin–orbit coupling, which lowers free atoms of Tl, Pb, Bi and Po, the cohesive energy is too high.", "A label such as Cs1 counts that element's sites, in the structure's order.", "The formation energy is relative to bcc Cs, fcc Pb and trigonal Se.", "Our list of phases has no other structure of this formula, so none was compared."], "caution": "Some of these results are doubtful; see the notes after them.", "values": {"formation_energy_eV_per_atom": -1.246, "energy_above_hull_meV_per_atom": 0, "cohesive_energy_eV_per_atom": 2.94, "band_gap_eV": 1.89, "gap_is_direct": true, "least_direct_gap_eV": 1.89, "density_g_per_cm3": 4.66, "volume_Å3_per_atom": 42.81, "magnetic_order": "none", "formation_energy_with_spin_orbit_eV_per_atom": -1.233, "band_gap_with_spin_orbit_eV": 1.79, "least_direct_gap_with_spin_orbit_eV": 1.79, "dimensions_of_bonding": 3, "is_polar": true, "nearest_neighbours_Å": {"Pb–Se": 2.86, "Cs–Se": 3.53}, "neighbours": {"Cs1": "4 Se (2 at 3.53, 1 at 3.59 and 1 at 3.71 Å) [CsSe₄, with angles of 79, 102, 108 and 140°]", "Cs2": "6 Se at 3.63 to 4.22 Å, 2 Pb at 3.98 and 4.12 Å and 6 Cs (2 at 4.10, 2 at 4.11 and 2 at 4.12 Å) [CsSe₆ octahedron, uneven bonds, angles 69 to 101°]", "Pb": "4 Se (1 at 2.86 and 3 at 2.99 Å) [PbSe₄ tetrahedron, angles 104 to 114°]", "Se1": "1 Pb at 2.86 Å and 9 Cs (3 at 3.66, 3 at 3.71 and 3 at 4.22 Å)", "Se2": "1 Pb at 2.99 Å and 7 Cs at 3.53 to 3.91 Å"}, "lowest_mixture_of_other_formulas": [{"formula": "Cs6Pb2Se5", "space_group": "P-1", "share_of_atoms": 0.591, "formation_energy_eV_per_atom": -1.158, "structure_is_by_analogy": true}, {"formula": "Cs2Se", "space_group": "Pnma", "share_of_atoms": 0.409, "formation_energy_eV_per_atom": -1.319, "structure_is_from": "the Materials Project"}], "energy_above_that_mixture_meV_per_atom": -22}, "structure": {"cell": {"a": 11.647, "c": 8.017}, "sites": [["Cs", "6c", 0.1497, 0.8503, 0], ["Cs", "6c", 0.477, 0.523, 0.2914], ["Pb", "2b", "1/3", "2/3", 0.656], ["Se", "2b", "1/3", "2/3", 0.0126], ["Se", "6c", 0.1895, 0.8105, 0.5635]], "relaxed_in": "r²SCAN+rVV10", "before_relaxation": {"source": "a calculated one from the Alexandria database", "space_group": "P6_3mc", "cell": {"a": 11.588, "c": 8.829}, "sites": [["Cs", "6c", 0.1472, 0.8528, 0], ["Cs", "6c", 0.4692, 0.5308, 0.3288], ["Pb", "2b", "1/3", "2/3", 0.7107], ["Se", "2b", "1/3", "2/3", 0.0479], ["Se", "6c", 0.191, 0.809, 0.605]]}}, "notes_on_the_results": {"notes": ["The crystal's relaxation moved far from the starting structure.", "No moments survive from a start with parallel spins.", "The band gap is direct, at K. The valence bands are as high at a point near k = (0.33, 0.3, 0.24), to within 0.01 eV. Here k is in the reciprocal axes of the conventional cell.", "Spin–orbit coupling narrows the gap in r²SCAN+rVV10 little, if at all. In our tests on such compounds of Pb, Bi or Po, that gap was typically 20 to 30% narrower than HSE06's, which may itself be too wide."], "on_the_method": {"known_error": "On compounds with a large volume per atom in our tests, it missed measured formation enthalpies by 0.06 eV per atom and volumes by 1.7% on average. Its competing phases and elements may have used any of our builds. Put on one zero, their energies agreed within 0.13 meV per atom in nine of ten, but about one magnetic run in fifty ended in another state."}}, "run_times": {"relaxation_and_ground_state": ["The learned potential PET-MAD, first guess at the structure, which DFT may not use (22 atoms): 7 s on 4 vCPUs (AMD EPYC).", "Our DFT code, r²SCAN+rVV10 single point, 2 runs (22 atoms, 12 k-points): 23 s and 24 s (spin-polarised) on 4 vCPUs.", "Our DFT code, r²SCAN+rVV10 relaxation, 2 runs (22 atoms): 36 s (80 k-points, 2 steps) and 46 s (12 k-points, 9 steps) on 4 vCPUs (AMD EPYC 9R45).", "Our DFT code, r²SCAN+rVV10 single point with band energies, 3 runs (22 atoms, 12 k-points): from 71 s (bands at 29 k-points) to 2.0 min (bands at 22 k-points) on 4 vCPUs, summing to 4.7 min.", "Our DFT code, r²SCAN+rVV10+SOC single point with band energies (22 atoms, 12 k-points, bands at 12 k-points): 50 s on 16 vCPUs (Intel Xeon).", "Together these used 41 vCPU-minutes."]}}